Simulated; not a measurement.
{"material": "amorphous SiO₂/largely crystalline HfO₂ with an oxide layer of V", "family": "dipole layers between amorphous silica and largely crystalline hafnia", "design": {"dopant": "V", "codopant": null, "share": 50}, "added_cations_1e14_per_cm2": {"V": 7.26}, "method": "Learned potentials made this structure. NEP89 quenched the two films, and PET-MAD relaxed them, and then, with every mass set to 25 u, melted the middle of the stack at 5000 K, held it at 3200 K for 4.5 ps, cooled it to 1400 K in 9 ps and then to 100 K, and relaxed it. r²SCAN at 500 eV (PAW, Γ point, dipole correction) then relaxed it for up to 12 steps, towards 0.12 eV/Å. Atoms tagged 0 stayed where the potentials put them, and those tagged 2 moved as one body. The undoped stacks' and crystalline oxides' values were calculated beforehand in the DFT code, with the same PAW files. A threshold shift is the vacuum step of a blank, which is the same stack with a layer of HfO₂, less this stack's.", "check_against_measurements": "This method missed its check: for six elements, differences between mean shifts were 0.32 V off, where 0.25 was allowed and predicting no change gives 0.44. That supports a large change's direction, and not its size. The other quantities are unchecked. No measured shift was compared for V.", "limits": "There is no silicon channel, gate metal or fixed charge, and the layer was put at the interface by hand. The potentials have no explicit long-range electrostatics. PET-MAD's energies favour large dipoles more than r²SCAN's do, so it probably exaggerates differences between layers. The slab's free faces can set its gap. The melt's height is fixed by an assumed volume for each oxide, which the added thickness mostly repeats.", "note": "This is one small glass. Its step scatters from glass to glass by 0.6 to 1.2 V, depending on the layer, so only the mean of many is a prediction. A state's shares are as the DFT code divides it among the atoms, and another division would give other shares.", "zero_of_the_shifts": "The blank only adds HfO₂ to HfO₂, which should shift nothing, yet its vacuum step lies 0.26 ± 0.05 V from that of the stack with no layer, for an unknown cause. So the zero of these shifts is unsure by about that much, and those from the blank were mostly more negative than the measured ones.", "threshold_shift_of_all_cells_V": {"mean": -0.254, "standard_error": 0.067, "cells": 125, "mean_from_the_stack_with_no_layer": 0.003}, "r2SCAN": {"vacuum_step_hafnia_less_silica_eV": -2.092, "slab_gap_eV": 2.05, "highest_filled_state_shares": {"O": 0.95, "Si": 0.04, "Hf": 0.01, "V": 0.0}, "lowest_empty_state_shares": {"O": 0.26, "Si": 0.0, "Hf": 0.04, "V": 0.71}, "threshold_shift_V": 0.572, "largest_force_left_eV_per_angstrom": 0.083, "dopants": {"V": {"effective_coordination_number": 3.74, "oxygen_bond_angstrom": 1.716, "share_of_its_oxygens_on_Si": 0.26, "share_of_its_oxygens_on_Hf": 0.55}}, "Si_O_Si_bridges": 41, "oxygens_on_one_Si": 14, "O_O_bonds": 0}, "structure_from_the_learned_potentials": {"cell_angstrom": [10.5, 10.5, 30.0], "elements": "O Si O Si O O O Si O O Si Si O O Si Si O Si O Si O O O O O O Si O O Si Si O Si O O O O O O O O O Si O Si Si Si Si O O O O O O O O Si Si O O O O Si Si O O Si O O O O Si O O Hf O Hf O O O O O O O Hf Hf O Hf O O O O O O O O O O O Hf O Hf O O O Hf Hf O Hf O Hf O O O O Hf O O O O O Hf Hf Hf O Hf O Hf O O O O O Hf Hf O Hf Hf Hf O Hf O Hf O O O O V O O O V V O O O O V O O V O V O O V O O O V O O", "tags": "1001101011100111000101100011100111001000000110010111100010001011001111101211211111111112221221112222222121112221222121212221111122212112222111221111111111111111111111111111", "positions_angstrom": [[6.688, 1.671, 12.162], [8.084, 5.656, 6.645], [2.458, 1.23, 7.841], [1.773, 1.289, 13.719], [4.11, 6.071, 9.953], [4.621, 7.228, 5.55], [2.173, 3.214, 9.899], [8.967, 0.831, 7.229], [4.092, 7.116, 12.25], [6.008, 8.274, 10.655], [3.197, 3.538, 12.649], [7.81, 8.662, 6.847], [7.625, 8.585, 8.48], [8.414, 6.123, 10.887], [3.147, 6.276, 11.238], [6.708, 9.305, 9.622], [8.011, 5.58, 8.274], [2.859, 3.557, 5.812], [8.404, 7.239, 6.318], [9.357, 7.233, 17.023], [5.014, 1.647, 7.288], [10.238, 8.342, 13.39], [9.213, 1.818, 11.391], [6.356, 9.006, 6.215], [0.539, 3.223, 8.01], [4.599, 8.04, 8.014], [5.948, 2.806, 11.265], [9.768, 4.178, 10.056], [4.233, 2.405, 16.621], [5.016, 5.669, 5.964], [3.93, 6.607, 8.44], [7.571, 10.382, 10.466], [1.229, 7.384, 9.267], [2.727, 4.932, 12.021], [9.648, 1.973, 6.281], [4.716, 5.544, 7.542], [1.067, 0.978, 10.244], [10.43, 6.488, 8.998], [6.643, 5.344, 5.88], [5.637, 10.237, 8.803], [2.336, 6.854, 8.198], [2.965, 3.714, 7.424], [6.07, 1.26, 8.435], [6.674, 4.242, 11.499], [5.596, 7.776, 12.141], [10.417, 3.417, 6.491], [4.815, 8.59, 6.484], [10.005, 9.762, 12.639], [9.85, 0.458, 8.524], [10.062, 9.549, 11.04], [8.507, 10.328, 12.932], [1.554, 1.994, 15.159], [1.809, 7.046, 10.769], [3.967, 4.629, 5.217], [7.546, 1.38, 7.788], [0.984, 8.976, 9.089], [7.995, 0.821, 11.729], [3.644, 0.997, 6.699], [3.87, 9.921, 6.269], [9.304, 4.615, 6.26], [4.438, 2.918, 11.863], [1.226, 3.705, 5.508], [9.151, 5.572, 9.518], [7.586, 5.449, 12.128], [8.76, 9.914, 6.442], [3.258, 1.998, 5.452], [0.218, 10.246, 9.704], [5.278, 9.051, 13.133], [5.943, 2.298, 9.712], [9.58, 3.347, 15.82], [3.443, 5.007, 16.436], [2.073, 2.758, 8.376], [8.286, 5.189, 20.638], [3.158, 9.042, 22.961], [6.67, 6.262, 20.712], [0.352, 4.745, 19.55], [1.406, 7.928, 23.246], [1.388, 7.132, 20.992], [10.156, 9.755, 19.346], [1.343, 0.259, 20.85], [1.824, 2.542, 12.575], [9.479, 7.1, 18.668], [4.965, 2.389, 21.178], [3.428, 3.572, 14.253], [3.266, 0.783, 20.745], [3.253, 6.431, 20.604], [5.115, 10.355, 20.734], [10.157, 0.015, 24.349], [8.405, 4.113, 24.775], [4.904, 4.112, 24.783], [9.8, 0.327, 15.461], [8.408, 1.307, 24.724], [1.409, 9.367, 24.773], [3.208, 0.519, 13.841], [4.826, 7.687, 21.108], [5.473, 6.952, 16.458], [10.156, 9.043, 22.96], [8.405, 9.365, 24.775], [4.906, 6.556, 24.726], [3.158, 5.262, 24.351], [10.153, 1.266, 22.765], [3.158, 0.012, 24.352], [1.403, 6.557, 24.718], [8.865, 1.01, 17.646], [1.402, 1.308, 24.722], [9.99, 1.003, 20.625], [9.958, 6.281, 20.559], [0.64, 0.311, 13.168], [6.657, 0.013, 24.352], [3.159, 3.793, 22.96], [8.405, 2.677, 23.249], [2.443, 8.354, 14.3], [6.652, 3.794, 22.962], [3.158, 1.266, 22.769], [4.907, 9.364, 24.779], [0.409, 2.745, 10.821], [6.651, 6.516, 22.77], [3.056, 9.542, 19.64], [6.654, 9.044, 22.959], [6.756, 10.221, 18.78], [10.156, 6.515, 22.765], [8.405, 7.928, 23.249], [6.655, 5.262, 24.353], [5.003, 8.954, 19.208], [8.4, 2.327, 21.092], [0.231, 1.855, 16.803], [1.714, 3.279, 17.235], [5.668, 0.978, 17.269], [1.409, 4.115, 24.775], [3.158, 6.516, 22.768], [4.91, 1.307, 24.728], [0.99, 6.027, 14.079], [8.408, 6.554, 24.719], [4.634, 3.564, 19.544], [8.294, 8.905, 19.356], [10.157, 3.791, 22.96], [4.906, 7.926, 23.25], [1.408, 2.677, 23.248], [10.157, 5.263, 24.348], [3.941, 7.102, 18.716], [6.732, 1.179, 20.588], [6.054, 2.191, 18.866], [4.905, 2.676, 23.252], [6.655, 1.268, 22.768], [0.156, 7.578, 16.11], [1.354, 0.248, 17.5], [6.97, 0.416, 15.85], [1.383, 3.41, 19.524], [5.008, 5.111, 20.826], [8.472, 7.72, 21.078], [8.427, 4.93, 13.45], [1.408, 9.619, 18.795], [8.518, 10.436, 16.419], [3.097, 2.181, 19.329], [8.6, 6.006, 16.318], [2.858, 4.673, 19.555], [5.567, 4.895, 18.227], [3.013, 3.385, 16.008], [8.285, 10.344, 20.816], [7.011, 3.899, 15.565], [3.504, 9.361, 13.235], [1.314, 2.86, 21.122], [4.595, 6.042, 17.403], [4.542, 9.99, 17.524], [2.891, 9.448, 11.79], [8.432, 4.518, 15.25], [8.529, 8.712, 17.088], [0.184, 2.173, 18.952], [6.646, 7.627, 19.214], [0.871, 7.546, 14.489], [1.456, 8.167, 18.183], [6.64, 6.676, 12.669]]}, "structure_after_r2SCAN": {"cell_angstrom": [10.5, 10.5, 30.0], "elements": "O Si O Si O O O Si O O Si Si O O Si Si O Si O Si O O O O O O Si O O Si Si O Si O O O O O O O O O Si O Si Si Si Si O O O O O O O O Si Si O O O O Si Si O O Si O O O O Si O O Hf O Hf O O O O O O O Hf Hf O Hf O O O O O O O O O O O Hf O Hf O O O Hf Hf O Hf O Hf O O O O Hf O O O O O Hf Hf Hf O Hf O Hf O O O O O Hf Hf O Hf Hf Hf O Hf O Hf O O O O V O O O V V O O O O V O O V O V O O V O O O V O O", "tags": "1001101011100111000101100011100111001000000110010111100010001011001111101211211111111112221221112222222121112221222121212221111122212112222111221111111111111111111111111111", "positions_angstrom": [[6.702, 1.749, 12.138], [8.084, 5.656, 6.645], [2.458, 1.23, 7.841], [1.724, 1.386, 13.665], [4.121, 6.106, 9.958], [4.621, 7.228, 5.55], [2.175, 3.25, 9.888], [8.967, 0.831, 7.229], [4.044, 7.181, 12.245], [5.973, 8.326, 10.658], [3.161, 3.577, 12.511], [7.81, 8.662, 6.847], [7.625, 8.585, 8.48], [8.37, 6.221, 10.825], [3.133, 6.338, 11.214], [6.709, 9.318, 9.615], [8.011, 5.58, 8.274], [2.859, 3.557, 5.812], [8.404, 7.239, 6.318], [9.089, 7.55, 16.706], [5.014, 1.647, 7.288], [10.232, 8.371, 13.28], [9.228, 1.822, 11.382], [6.356, 9.006, 6.215], [0.539, 3.223, 8.01], [4.599, 8.04, 8.014], [5.943, 2.853, 11.217], [9.712, 4.215, 10.058], [3.999, 2.889, 16.564], [5.016, 5.669, 5.964], [3.93, 6.607, 8.44], [7.557, 10.414, 10.452], [1.224, 7.392, 9.251], [2.681, 4.977, 11.933], [9.648, 1.973, 6.281], [4.716, 5.544, 7.542], [1.082, 1.008, 10.202], [10.43, 6.488, 8.998], [6.643, 5.344, 5.88], [5.637, 10.237, 8.803], [2.336, 6.854, 8.198], [2.965, 3.714, 7.424], [6.07, 1.26, 8.435], [6.624, 4.314, 11.412], [5.537, 7.846, 12.139], [10.417, 3.417, 6.491], [4.815, 8.59, 6.484], [9.994, 9.817, 12.586], [9.85, 0.458, 8.524], [10.054, 9.598, 11.0], [8.481, 10.341, 12.896], [1.423, 2.251, 15.004], [1.801, 7.11, 10.758], [3.967, 4.629, 5.217], [7.546, 1.38, 7.788], [0.984, 8.976, 9.089], [7.981, 0.858, 11.703], [3.644, 0.997, 6.699], [3.87, 9.921, 6.269], [9.304, 4.615, 6.26], [4.424, 2.941, 11.788], [1.226, 3.705, 5.508], [9.132, 5.611, 9.502], [7.51, 5.54, 12.023], [8.76, 9.914, 6.442], [3.258, 1.998, 5.452], [0.241, 10.265, 9.677], [5.245, 9.118, 13.143], [5.949, 2.317, 9.686], [9.35, 3.66, 15.689], [3.122, 5.394, 16.116], [2.073, 2.758, 8.376], [7.971, 5.586, 20.271], [2.852, 9.43, 22.569], [6.352, 6.658, 20.311], [0.055, 5.137, 19.189], [1.1, 8.316, 22.854], [1.089, 7.529, 20.644], [9.857, 10.12, 19.018], [1.06, 0.606, 20.462], [1.806, 2.571, 12.465], [9.154, 7.475, 18.344], [4.662, 2.788, 20.784], [3.381, 3.699, 14.111], [2.989, 1.163, 20.371], [2.945, 6.842, 20.194], [4.846, 10.748, 20.33], [9.851, 0.403, 23.957], [8.099, 4.501, 24.383], [4.598, 4.5, 24.391], [9.58, 0.778, 15.136], [8.102, 1.695, 24.332], [1.102, 9.755, 24.381], [3.158, 0.641, 13.876], [4.528, 8.074, 20.714], [5.181, 7.335, 16.026], [9.85, 9.431, 22.568], [8.099, 9.753, 24.383], [4.6, 6.943, 24.334], [2.852, 5.65, 23.959], [9.847, 1.653, 22.372], [2.852, 0.4, 23.96], [1.097, 6.945, 24.326], [8.597, 1.285, 17.332], [1.096, 1.696, 24.33], [9.696, 1.37, 20.261], [9.642, 6.66, 20.208], [0.633, 0.345, 13.143], [6.35, 0.401, 23.959], [2.853, 4.181, 22.568], [8.098, 3.065, 22.857], [2.411, 8.453, 14.279], [6.346, 4.182, 22.57], [2.852, 1.654, 22.377], [4.601, 9.752, 24.386], [0.387, 2.775, 10.75], [6.345, 6.904, 22.377], [2.794, 9.915, 19.291], [6.348, 9.432, 22.567], [6.478, 10.616, 18.365], [9.85, 6.903, 22.373], [8.099, 8.316, 22.857], [6.349, 5.65, 23.961], [4.719, 9.362, 18.788], [8.115, 2.711, 20.716], [-0.006, 2.166, 16.564], [1.415, 3.657, 17.004], [5.481, 1.37, 16.913], [1.103, 4.503, 24.383], [2.851, 6.904, 22.376], [4.604, 1.694, 24.336], [1.007, 6.084, 14.0], [8.101, 6.942, 24.327], [4.34, 3.939, 19.122], [8.002, 9.294, 18.966], [9.851, 4.179, 22.568], [4.6, 8.314, 22.858], [1.102, 3.065, 22.856], [9.851, 5.651, 23.956], [3.668, 7.514, 18.309], [6.444, 1.583, 20.214], [5.829, 2.61, 18.512], [4.599, 3.064, 22.86], [6.349, 1.656, 22.376], [0.003, 7.709, 15.933], [1.084, 0.515, 17.19], [6.741, 0.8, 15.455], [1.103, 3.823, 19.135], [4.696, 5.498, 20.414], [8.161, 8.117, 20.698], [8.376, 5.03, 13.321], [1.116, 9.948, 18.53], [8.282, 10.792, 16.023], [2.795, 2.564, 18.984], [8.287, 6.333, 16.032], [2.556, 5.076, 19.161], [5.292, 5.33, 17.853], [2.766, 3.724, 15.798], [7.967, 10.73, 20.43], [6.762, 4.12, 15.368], [3.486, 9.482, 13.262], [1.033, 3.257, 20.741], [4.312, 6.446, 17.005], [4.274, 10.438, 17.135], [2.901, 9.561, 11.808], [8.188, 4.769, 15.094], [8.32, 9.05, 16.66], [-0.121, 2.533, 18.633], [6.352, 8.033, 18.815], [0.851, 7.608, 14.39], [1.16, 8.456, 18.0], [6.577, 6.731, 12.64]]}, "run_times": ["melt and quench of 2 cells with the learned potential PET-MAD, 64 runs (172 atoms): 2,081 to 5,936 s each on 4 vCPUs (AMD EPYC, Intel Xeon).", "r²SCAN relaxation, 128 runs (172 atoms): 104 to 733 s each on 16 vCPUs (AMD EPYC, Intel Xeon).", "HSE06 single point, 4 runs (172 atoms): 557 to 805 s each on 16 vCPUs (AMD EPYC)."]}